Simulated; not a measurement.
{"formula": "K3LiBe2H8", "space_group": "P-3m1", "property": "orbital make-up of the electronic states", "method": {"name": "r²SCAN, with Löwdin's projections of the states", "program": "our DFT code", "known_error": "In our tests on 61 crystals, our DFT code and VASP agreed within 0.05 eV on a centre and 1 point on a share nine times in ten, but another choice of orbitals often changes a share by 10 to 60% of itself, and typically moves a centre by 0.1 eV, or by 0.3 for an early metal's d and 0.7 for a metal's p."}, "notes": ["Our DFT code projects the states on free atoms' orbitals, made orthogonal by Löwdin's method, and our own script averages over energy, so counts and shares are approximate.", "A shell's centre is the mean energy of the middle 80% of its filled states, over all its element's atoms, and its marks are the means around their 10% and 90% points. Its count includes its share of the bonds, so a formally empty shell has one too.", "Energies are from the valence-band top, and states are counted down to −12 eV, or −17 for K 3p. A shell may have gaps between its marks, so its centre is a mean and needn't be a level. Weight in a distant band can pull a mark far out, and the centre too.", "The shares of the highest filled and the lowest empty state are means over any states that are degenerate with them. Those within 0.3 eV can differ, since a flatter band nearby can outweigh that state.", "The remaining notes are on the crystal's structure and ground state.", "The gap in r²SCAN is typically 20 to 30% too narrow, by our tests."], "caution": "Some of these results are doubtful; see the notes after them.", "values": {"filled_shells": {"K 3p": {"electrons_per_atom": 6.0, "centre_eV": -12.15, "lower_mark_eV": -12.6, "upper_mark_eV": -11.9}, "H 1s": {"electrons_per_atom": 1.2, "centre_eV": -1.42, "lower_mark_eV": -3.7, "upper_mark_eV": -0.3}}, "shares_within_0.3_eV_of_the_valence_band_top_percent": {"H 1s": 66, "the rest": 34}, "shares_within_0.3_eV_of_the_conduction_band_bottom_percent": {"H 1s": 7, "the rest": 93}, "shares_of_the_highest_filled_state_percent": {"H 1s": 68, "the rest": 32}, "shares_of_the_lowest_empty_state_percent": {"H 1s": 6, "the rest": 94}}, "structure": {"cell": {"a": 5.341, "c": 7.157}, "sites": [["K", "1a", 0, 0, 0], ["K", "2d", "1/3", "2/3", 0.3089], ["Li", "1b", 0, 0, 0.5], ["Be", "2d", "1/3", "2/3", 0.7398], ["H", "2d", "1/3", "2/3", 0.939], ["H", "6i", 0.185, 0.815, 0.6665]], "relaxed_in": "r²SCAN", "starting_structure": "a calculated one, made by putting other elements into a structure from the Materials Project or the Crystallography Open Database and relaxing it with the learned potential PET-OMat"}, "ground_state": {"method": "r²SCAN", "program": "our DFT code", "energy_above_hull_meV_per_atom": 12, "magnetic_order": "none"}, "notes_on_the_results": {"notes": ["The highest energy at which K 3p holds most of the states is −11.87 eV, and the next band begins 7.20 eV above that.", "The rest of the states lies in shells that aren't named, such as most elements' outer s, or in no orbital, as between the atoms. At the conduction-band bottom it is so large that the named shells are a poor description. Most metals' empty p shells aren't projected on, so their neighbours' counts and shares take in part of that weight."]}, "run_times": {"this_property": ["Our DFT code, r²SCAN single point with density of states (14 atoms, 144 k-points, 1,152-point k-mesh for the density of states): 10 s on 16 vCPUs (Intel Xeon)."]}}